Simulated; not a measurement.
{"formula": "CaGe4O9", "space_group": "C2", "property": "point defect", "of": {"defect": "Ge on Ca's site"}, "method": {"name": "r²SCAN supercell at one k-point, searched from several starting structures in PBEsol, relaxed in VASP, given its energies by single points in our DFT code, corrected for its size, and set against HSE06's band edges", "program": "VASP 6.6.1 for the supercells' structures, with our DFT code for their energies, our DFT code for the band edges and the permittivity, and pydefect 0.10.1 for the correction", "known_error": "This sort of defect wasn't checked systematically, but donors' levels deeper than 0.1 eV were 0.4 eV from measured ones on average, and anion vacancies' 0.6 eV; formation energies were 0.5 eV off for Schottky and Frenkel pairs, nearly all in halides, and a like calculation of neutral oxygen vacancies was 0.8 eV off. All those tests but the oxygen vacancies' had VASP's energies for the supercells, and not our DFT code's. The cells weren't relaxed again in our DFT code, which would usually change the energies only slightly. A capture's relaxation and emission peak are more sensitive to that."}, "notes": ["Charges from +2 to 0 were calculated, in a supercell of 70 atoms whose images lie 10.1 Å apart. There, at one mean-value k-point, away from Γ, VASP relaxed 13 defect structures with PBEsol, and then, with r²SCAN, the best at each charge that the defect held. A relaxation stops, often at its first step in the second functional, once it is predicted to gain under 4 meV more in the first or 8 meV in the second, and that gain is counted. One that runs out of steps may have up to 50 meV left. The size correction (after Kumagai and Oba) uses a static permittivity of 11.2 to 12.0 by axis.", "The remaining notes are on the crystal's structure and ground state.", "The gap in r²SCAN is typically 20 to 30% too narrow, by our tests."], "caution": "Some of these results are doubtful; see the notes after them.", "values": {"host_band_gap_eV": 5.17, "stable_charges": null, "transition_levels": [{"charges": "+2/0", "above_valence_band_eV": 1.9, "below_conduction_band_eV": 3.27}], "formation_energy_with_fermi_level_at_valence_band_top_eV": {"+2": -2.38, "+1": -0.41, "0": 1.42}, "formation_energy_with_fermi_level_in_mid_gap_eV": 1.42, "growth_for_these_energies": {"favours_the_defect": "most", "chemical_potentials_from_elements_at_0_K_eV": {"Ge": 0.0, "Ca": -4.64}, "in_equilibrium_with": ["the phases into which the crystal would decompose, in its place", "elemental Ge", "solid GeO₂ from the Materials Project", "solid CaGe₂O₅ from the Materials Project"]}, "opposite_growth": {"chemical_potentials_from_elements_at_0_K_eV": {"Ge": -3.25, "Ca": -6.27}, "in_equilibrium_with": ["the phases into which the crystal would decompose, in its place", "O₂ gas at 1000 K and 1 bar", "solid GeO₂ from the Materials Project", "solid CaGe₂O₅ from the Materials Project"], "adds_to_formation_energy_eV": 1.63}, "capture_of_a_carrier": {"charge_before": 2, "captures": "electron", "zero_phonon_line_eV": 3.2, "relaxation_energy_eV": 2.25, "mean_phonon_energy_meV": 44, "huang_rhys_factor": null, "classical_barrier_to_nonradiative_capture_eV": 0.1, "emission_peak_if_radiative_eV": 0.94, "emission_width_at_300_K_eV": 0.89}}, "structure": {"cell": {"a": 7.208, "b": 11.119, "c": 4.715, "beta": 116.13}, "sites": [["Ca", "2a", 0, 0, 0], ["Ge", "2a", 0, 0.6865, 0], ["Ge", "2b", 0, 0.5105, 0.5], ["Ge", "4c", 0.2249, 0.286, 0.3173], ["O", "2a", 0, 0.2295, 0], ["O", "4c", 0.1051, 0.8168, 0.8467], ["O", "4c", 0.1441, 0.5718, 0.8755], ["O", "4c", 0.2017, 0.4211, 0.4918], ["O", "4c", 0.2218, 0.6731, 0.4023]], "relaxed_in": "r²SCAN", "starting_structure": "a calculated one from the Open Quantum Materials Database"}, "ground_state": {"method": "r²SCAN", "program": "our DFT code", "energy_above_hull_meV_per_atom": 27, "magnetic_order": "none"}, "notes_on_the_results": {"notes": ["Aligned by the mean electrostatic potential, HSE06's valence-band top lies 0.84 eV below r²SCAN's, and its conduction-band bottom 0.33 eV above r²SCAN's, whose gap is 4.00 eV with the supercell's settings. Unless it is said below, a deep level stays put while those edges move, so its depth changes by that edge's shift.", "The formation energies and levels are from single points in our DFT code with r²SCAN, at the same k-point, on the structures that VASP relaxed: the perfect cell's and the defect's at charges of +2, +1 and 0. The elements' energies are our DFT code's too, as the chemical potentials are. The structures, the spins, the orbitals that decide which states count and the relaxation that follows a capture are VASP's. So are r²SCAN's own gap and band edges above, and the energy by which the perfect crystal traps a carrier, which therefore compares only roughly with the energies here.", "The level (+2/0) takes more than one electron at once, but there the charge +1 lies 0.07 eV higher, so near that a negative U isn't shown.", "At a charge of +2, it has 4 O at 1.78 to 1.83 Å, where Ca had 7 O at 2.39 to 2.57 Å (of which 3 O are now 3.29 to 3.64 Å away), and lies 1.3 Å off the site. At a charge of 0, it has 5 O at 2.03 to 2.59 Å, where Ca had 7 O at 2.39 to 2.57 Å (of which 2 O are now 2.78 to 3.05 Å away), and lies 0.4 Å off the site.", "These energies put the crystal 27 meV per atom above its competing phases of other formulas, which is within the functional's error, so it is taken as level with them, which narrows the chemical potentials' range or fixes them.", "At a charge of +2 the defect can capture an electron from the conduction-band bottom, which frees 3.20 eV. The atoms then move, and give 2.25 eV to phonons, so the emission peaks at 0.94 eV. Of that relaxation, 0.36 eV is the correction for the cell's size, mostly for the ions' polarisation beyond it. The motion and its forces are only those within the cell. By the forces that set off that motion, the phonons' mean energy is 44 meV, and so the Huang–Rhys factor is 51. That makes the band 0.74 eV wide at half its height in the cold, and 0.89 eV at 300 K. The two states' parabolas cross 0.10 eV up, which is the classical barrier to capture without light. Any error in HSE06's gap passes into these energies. This capture is at the level (+2/+1), 1.97 eV above the valence-band top and 3.20 eV below the conduction-band bottom. That isn't among the levels above, since the state at a charge of +1 misses being stable by 0.07 eV where it comes nearest. In that state, with one unpaired electron and 47% of the atoms' spin on one Ge, it has 4 O at 1.85 to 2.10 Å, where Ca had 7 O at 2.39 to 2.57 Å (of which 3 O are now 2.96 to 3.27 Å away), and lies 0.8 Å off the site. Stiff modes rule the phonons' mean energy, and far softer ones may rule the atoms' motion, so that Huang–Rhys factor can't be trusted. The electron is taken from its band's edge, though by this method it first traps itself in this crystal, by perhaps 0.19 eV, which would lower the zero-phonon line by as much. In our tests in GaN, this method's emission peaks were 0.15 to 0.9 eV too low.", "No run was made at a negative charge, since the search stops where PBEsol shows no level of the defect's own for more electrons, so such a state isn't ruled out.", "A separate search, for the crystal's doping limits, found this defect lower, with a formation energy at the valence-band top of −2.97 eV at a charge of +3 (for a charged state, that is VASP's energy plus the two codes' difference in this study). So which charges are stable isn't settled, nor is any level or energy that this undercuts.", "These numbers aren't settled, and are only for information. The charges that came out stable are +2 and 0.", "O₂ is taken as no richer than at 1000 K and 1 bar, and all else is at 0 K. With the Fermi level less than 1.19 eV above the valence-band top its energy is below zero, so it would form until it had pushed the Fermi level back.", "Only the nearest neighbours are listed, so longer bonds may be left out. HSE06 often makes so wide a gap too narrow, by a few tenths of an eV or, in the widest, by over 2 eV, so levels may lie further from one edge or both than is given, and one just inside the true gap may be missed. The edges' error also passes into the formation energies of charged states, and of those with a shallow or localised carrier."]}, "run_times": {"this_property": ["Our DFT code, r²SCAN single point, 5 runs: from 12 s to 56 s (both of those: 70 atoms, 1 k-point) on 4 vCPUs, summing to 2.0 min.", "Our DFT code, HSE06 single point with band energies (14 atoms, 36 k-points, bands at 3 k-points): 48 s on 16 vCPUs (AMD EPYC).", "Our DFT code, r²SCAN single point with band energies (14 atoms, 105 k-points, bands at 4 k-points): 20 s on 4 vCPUs (AMD EPYC).", "Our DFT code, r²SCAN DFPT Γ-point phonons, permittivity and Born charges with their ground state (14 atoms, 60 k-points, further k-points of its own for the field's response): 36 s on 16 vCPUs (AMD EPYC).", "pydefect, finite-size charge corrections, 12 runs: 2 to 3 s each on 4 vCPUs (AMD EPYC), summing to 25 s.", "Its runs, timed or not, include those on the perfect crystal, and any on an element, but not those behind its hull of competing phases."]}}